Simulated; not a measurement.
{"formula": "CsIn2NpBr6", "space_group": "R3", "property": "effective masses", "method": {"name": "r²SCAN+rVV10 without spin–orbit coupling or phonons, as the bare bands' conductivity masses, averaged over each edge's carriers at 300 K", "program": "The DFT code and BoltzTraP2 26.3.1"}, "notes": ["A carrier's mass is the harmonic mean over directions.", "The distance to the next band is the least at one k-point, among the states within 0.1 eV of the edge.", "A density-of-states mass is that of one band with both spins which would hold as many carriers.", "The moments are held in their order, which a real crystal may have lost at 300 K. Another order, even of nearly the same energy, can halve or double a heavy mass.", "Values are capped at 50 mₑ. A heavier mass is only rough, and the interpolation's noise can make it far too light.", "In reality an actinide's 5f bands are much changed by spin–orbit coupling and by correlation, which are left out, so the figures for any edge that is made of them are only a rough guide.", "Coordinates of k are in the reciprocal axes of the conventional cell.", "The remaining notes are on the crystal's structure and ground state.", "A partly filled 5f shell has several states in r²SCAN, and a calculation can end in one that is up to 0.1 eV per atom above the lowest, with another gap and another ranking of the magnetic orders.", "The ground state's moments on neptunium are the spins alone, without the orbital moments that spin–orbit coupling brings. The real moments on neptunium, and their order, may be quite different, or they may vanish.", "r²SCAN puts the filled 5f levels of neptunium too high and the empty ones too low, so the real gap may be much wider than r²SCAN's, as it was by 1.5 to 2 eV in our tests of three dioxides.", "r²SCAN+rVV10 can choose the wrong magnetic order, or give one to a crystal that really has none."], "caution": "Some of these results are doubtful; see the notes after them.", "structure": {"cell": {"a": 8.374, "c": 19.125}, "sites": [["Cs", "3a", 0, 0, 0], ["In", "3a", 0, 0, 0.2379], ["In", "3a", 0, 0, 0.7628], ["Np", "3a", 0, 0, 0.5432], ["Br", "9b", 0.0717, 0.3443, 0.1341], ["Br", "9b", 0.1024, 0.7151, 0.3134]], "relaxed_in": "r²SCAN+rVV10", "starting_structure": "a calculated one from the Alexandria database"}, "values": {"electron_mass_mₑ": "over 50", "electron_masses_by_direction_mₑ": {"in the ab plane": "over 50", "along c": "over 50"}, "electron_density_of_states_mass_mₑ": 17, "effective_density_of_conduction_states_at_300_K_per_cm3": 1.8e+21, "conduction_bottom_at": "zone-boundary point k = (0, 0.5, 1)", "distance_to_the_next_conduction_band_of_its_spin_eV": 0.09, "distance_to_the_conduction_bottom_of_the_other_spin_eV": 0.66, "hole_mass_mₑ": "over 50", "hole_masses_by_direction_mₑ": {"in the ab plane": "over 50", "along c": "over 50"}, "hole_density_of_states_mass_mₑ": 14, "effective_density_of_valence_states_at_300_K_per_cm3": 1.4e+21, "valence_top_at": "Γ", "distance_to_the_next_valence_band_of_its_spin_eV": 0.11, "distance_to_the_valence_top_of_the_other_spin_eV": 0.74}, "ground_state": {"method": "r²SCAN+rVV10", "program": "dft", "energy_above_hull_meV_per_atom": 80, "magnetic_order": "ferromagnetic", "kind_of_order_is_decided_in_this_method": false}, "notes_on_the_results": {"notes": ["The conduction band comes within 0.02 eV of its bottom at the zone-boundary point k = (0, 0, 1.5) too.", "Electrons, whose edge lies at the zone-boundary point k = (0, 0.5, 1): 200 mₑ in the ab plane and 110 along c, with a harmonic mean of 160. Their band comes within 0.02 eV of that edge at the zone-boundary point k = (0, 0, 1.5), where the gap counts as direct. Their density-of-states mass, that of one band with both spins which would hold as many carriers as all their valleys do, is 17.3 mₑ. At the edge's own wavevector, the next band of its spin lies 0.10 eV higher. Among the states within 0.1 eV of the edge, that vertical distance falls to about 0.09 eV. The other spin's edge lies about 0.66 eV higher.", "The valence band comes within 0.02 eV of its top at the zone-boundary point k = (0, 0, 1.5) too.", "Holes, whose edge lies at Γ: 120 mₑ in the ab plane and 540 along c, with a harmonic mean of 160. Their band comes within 0.02 eV of that edge at the zone-boundary point k = (0, 0, 1.5), where the gap counts as direct. Their density-of-states mass, that of one band with both spins which would hold as many carriers as all their valleys do, is 14.3 mₑ. At the edge's own wavevector, the next band of its spin lies 0.14 eV lower. Among the states within 0.1 eV of the edge, that vertical distance falls to about 0.11 eV. The other spin's edge lies about 0.74 eV lower.", "HSE06 puts a band edge in another valley, so the masses may differ from these.", "The gap of these bands, 1.92 eV, is well under HSE06's, 3.48, so their edges may be other states than the real ones, or have other shapes.", "The remaining notes are on the crystal's structure and ground state.", "The crystal's relaxation moved far from the starting structure.", "The magnetic order is undecided, since the lowest states are too close to rank with confidence. The spins lie 8.0 Å or more apart and hardly couple, so they would be paramagnetic at all but the lowest temperatures."], "on_the_method": {"known_error": "We have no test on magnets or on bands as narrow as its electrons' and holes', whose masses depend strongly on the functional, and whose real carriers often hop as small polarons."}}, "run_times": {"this_property": ["r²SCAN+rVV10 single point with band energies, 5 runs (10 atoms, 128 k-points, spin-polarised): from 79 s (bands at 23 k-points) to 5.8 min (bands at 320 k-points) on 16 vCPUs (Intel Xeon), summing to 15 min.", "BoltzTraP2, band interpolation and Boltzmann transport (10 atoms, 7 bands, 26 irreducible k-points): 9 s on 4 vCPUs (Intel Xeon).", "Together these used 4.0 vCPU-hours."]}}